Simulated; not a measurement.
{"formula": "TlBS2", "space_group": "R-3m", "property": "large polarons", "method": {"name": "r²SCAN, by Fröhlich's model and Feynman's solution of it, from the band masses, the Born charges and the vibrations at Γ", "program": "dft", "known_error": "In our tests on six simple semiconductors and halides, the electrons' coupling lay within 20% of the value that follows from measurements in five (listed by Devreese, arXiv:cond-mat/0004497) and was half of it in CuCl (whose measured phonon we took from memory), and holes, edges of d or f bands and compounds of Pb, Bi or Po weren't tested."}, "notes": ["Spin–orbit coupling is left out. Where an edge is made of the levels of Tl, other than s levels, it can change that carrier's mass severalfold, and the other values change with the mass.", "Masses are in electron masses, at the polar phonons' energy from each band edge, and α is the Fröhlich coupling. The model leaves out short-range forces, which can trap a carrier whatever its α.", "Here k is in the reciprocal vectors of the cell that is given.", "The remaining notes are on the crystal's structure and ground state.", "The gap in r²SCAN is typically 20 to 30% too narrow, by our tests."], "values": {"electron_frohlich_coupling": 4.22, "electron_polaron_binding_meV": 78, "electron_polaron_mass_m_e": null, "hole_frohlich_coupling": 3.31, "hole_polaron_binding_meV": 60, "hole_polaron_mass_m_e": 3.2, "mean_longitudinal_polar_phonon_meV": 17}, "structure": {"cell": {"a": 10.01, "c": 17.75}, "sites": [["Tl", "18h", 0.1338, 0.8662, 0.0919], ["B", "18h", 0.1022, 0.8978, 0.2959], ["S", "18h", 0.1062, 0.8938, 0.7375], ["S", "18h", 0.1256, 0.8744, 0.4056]], "relaxed_in": "r²SCAN", "starting_structure": "a measured one from the Crystallography Open Database"}, "ground_state": {"method": "r²SCAN", "program": "dft", "energy_above_hull_meV_per_atom": 0, "magnetic_order": "none"}, "notes_on_the_results": {"notes": ["ε∞ is 6.66 and ε₀ is 18.5, and 1/ε∞ − 1/ε₀, as a mean over directions, is 0.0961. The longitudinal polar modes that screen most lie between 12 and 76 meV. One mean stands for them only roughly.", "Electrons, at Γ: the conductivity mass is 1.4, and α uses ⟨√m⟩² = 2.3. Summed over the polar modes, α is 4.22, and with a mean phonon of 17 meV the length √(ħ/2mω) is 9.9 Å. The polaron is bound by 77.9 meV, and its mass is 4.8. With the band's anisotropy, the coupling adds to the polaron's mass, to first order, as α = 5.19 would in a round band. By direction and band, the masses run from about 1.1 to 4.1 or more, so one mass stands for them only roughly. The band is no ellipsoid, and by a rough estimate its warping could change the polaron's mass by over a fifth. So the polaron's mass counts as no value.", "Holes, at a point near k = (0, 0.44, 0.38): the conductivity mass is 1.6, and α uses ⟨√m⟩² = 1.3. Summed over the polar modes, α is 3.31, and with a mean phonon of 17 meV the length √(ħ/2mω) is 12.9 Å. The polaron is bound by 59.6 meV, and its mass is 3.2. At 0.24 Å⁻¹ from this edge the band is still within 0.05 eV of it, where even the heaviest fitted mass would put it 0.13 eV away. So the band is flatter along that way than the model takes it to be, or has another valley there, and these carriers' values are rough.", "Each band within 0.12 eV of an edge is calculated out to 0.4 Å⁻¹ from it, and interpolated smoothly between the calculated directions. The conductivity mass is from the carriers' mean squared speed in those bands, by Boltzmann's weights. Their kT is set to two fifths of the phonons' energy, so that a parabolic band's current would be carried at that energy.", "For the coupling and the range of masses, a band is taken as a parabola in each direction, which understates α and the polaron's mass where it flattens further out. Where it doesn't reach the phonons' energy, the parabola is fitted where it comes nearest to that, and is rough. In the coupling, a split-off band counts by its Boltzmann factor at 300 K, or is left out if it's over 0.04 eV away and flat in some direction. A polaron's mass is the conductivity mass times the factor that Feynman's whole solution gives for the ellipsoid that best fits its band."]}, "run_times": {"this_property": ["r²SCAN DFPT Γ-point phonons, permittivity and Born charges with their ground state (24 atoms, 50 k-points, further k-points of its own for the field's response): 61 s on 16 vCPUs (AMD EPYC).", "r²SCAN DFPT Γ-point phonons with their ground state (24 atoms, 175 k-points): 2.2 min on 16 vCPUs (AMD EPYC).", "r²SCAN single point with band energies, 2 runs (24 atoms, 3×3×3 k-mesh): 18 s (bands at 56 k-points) and 22 s (bands at 196 k-points) on 16 vCPUs (AMD EPYC).", "r²SCAN single point with band energies (24 atoms, 3×3×3 k-mesh, bands at 1 k-point): 9 s on 4 vCPUs (AMD EPYC).", "Together these used 64 vCPU-minutes."]}}